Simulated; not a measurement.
{"formula": "CaAl2SiO6", "space_group": "Cc", "property": "point defect", "of": {"defect": "Ca vacancy"}, "method": {"name": "r²SCAN supercell at one k-point, searched from several starting structures in PBEsol, corrected for its size, and set against HSE06's band edges", "program": "VASP 6.6.1, with our DFT code for the band edges and the permittivity, and pydefect 0.10.1 for the correction", "known_error": "This sort of defect wasn't checked systematically, but donors' levels deeper than 0.1 eV were 0.4 eV from measured ones on average, and anion vacancies' 0.6 eV, and localised holes were up to 0.8 eV too deep; formation energies were 0.5 eV off for Schottky and Frenkel pairs, nearly all in halides, and a like calculation of neutral oxygen vacancies was 0.8 eV off."}, "notes": ["Charges from +4 to −2 were calculated, in a supercell of 80 atoms whose images lie 9.6 Å apart. There, at one mean-value k-point, away from Γ, VASP relaxed 59 defect structures with PBEsol, and then, with r²SCAN, the best at each charge that the defect held. A relaxation stops, often at its first step in the second functional, once it is predicted to gain under 4 meV more in the first or 8 meV in the second, and that gain is counted. One that runs out of steps may have up to 50 meV left. The size correction (after Kumagai and Oba) uses a static permittivity of 8.5 to 9.5 by axis.", "The remaining notes are on the crystal's structure and ground state.", "The gap in r²SCAN is typically 20 to 30% too narrow, by our tests."], "caution": "Some of these results are doubtful; see the notes after them.", "values": {"host_band_gap_eV": 6.64, "stable_charges": null, "transition_levels": [{"charges": "0/-1", "above_valence_band_eV": null, "below_conduction_band_eV": null}, {"charges": "-1/-2", "above_valence_band_eV": 2.67, "below_conduction_band_eV": 3.98, "kind": "hole localised at the defect"}], "formation_energy_with_fermi_level_at_valence_band_top_eV": {"+2": null, "+1": 3.78, "0": null, "-1": 4.39, "-2": 7.05}, "formation_energy_with_fermi_level_in_mid_gap_eV": 0.41, "growth_for_these_energies": {"favours_the_defect": "most", "chemical_potentials_from_elements_at_0_K_eV": {"Ca": -6.36}, "in_equilibrium_with": ["the phases into which the crystal would decompose, in its place", "O₂ gas at 1000 K and 1 bar", "solid Al₂O₃ from the Materials Project", "solid Ca₃Al₂Si₃O₁₂ from the Materials Project", "solid Al₂SiO₅ from the Materials Project"]}, "opposite_growth": {"chemical_potentials_from_elements_at_0_K_eV": {"Ca": -1.85}, "in_equilibrium_with": ["the phases into which the crystal would decompose, in its place", "elemental Si", "solid Al₂O₃ from the Materials Project", "solid Ca₃Al₂Si₃O₁₂ from the Materials Project", "solid Ca₂Al₂SiO₇ from the Materials Project"], "adds_to_formation_energy_eV": 4.51}, "unpaired_electrons": {"-1": 1, "-2": 0}, "capture_of_a_carrier": {"charge_before": -1, "captures": "electron", "zero_phonon_line_eV": 3.98, "relaxation_energy_eV": 1.42, "mean_phonon_energy_meV": 73, "huang_rhys_factor": 19.3, "classical_barrier_to_nonradiative_capture_eV": 1.16, "emission_peak_if_radiative_eV": 2.56, "emission_width_at_300_K_eV": 0.8}}, "structure": {"cell": {"a": 9.631, "b": 8.631, "c": 5.268, "beta": 105.91}, "sites": [["Ca", "4a", 0, 0.1866, 0], ["Al", "4a", 0.0081, 0.4107, 0.5208], ["Al", "4a", 0.2972, 0.402, 0.9695], ["Si", "4a", 0.2223, 0.0963, 0.5418], ["O", "4a", 0.1065, 0.4266, 0.8833], ["O", "4a", 0.1402, 0.2576, 0.4626], ["O", "4a", 0.1626, 0.0111, 0.7714], ["O", "4a", 0.3737, 0.4742, 0.7329], ["O", "4a", 0.3719, 0.2226, 0.0802], ["O", "4a", 0.3973, 0.0898, 0.634]], "relaxed_in": "r²SCAN", "starting_structure": "a calculated one from the Materials Project"}, "ground_state": {"method": "r²SCAN", "program": "our DFT code", "energy_above_hull_meV_per_atom": 56, "magnetic_order": "none"}, "notes_on_the_results": {"notes": ["Aligned by the mean electrostatic potential, HSE06's valence-band top lies 0.85 eV below r²SCAN's, and its conduction-band bottom 0.18 eV above r²SCAN's, whose gap is 5.62 eV with the supercell's settings. Unless it is said below, a deep level stays put while those edges move, so its depth changes by that edge's shift.", "The level (0/−1) isn't given: a further hole may well be held like the one before it, but this method can't show how deeply. At the level (−1/−2) the hole is localised on a single O (one with 2 Al neighbours). Its energy is taken from the orbital that it empties, in the distorted cell with that orbital filled, since r²SCAN would spread it out, and moves with the valence-band top from r²SCAN to HSE06.", "At a charge of −2, its 8 nearest O (at first 2.35 to 2.69 Å away) move by up to 0.2 Å outwards. At a charge of +1, with one unpaired electron and 79% of the atoms' spin on two O, one O atom nearby moves 1.2 Å, and then has 1 O at 1.39 Å. At a charge of +2, one O atom nearby moves 2.5 Å, into the empty site, and then has 2 O at 1.49 Å. At a charge of −1 the defect has the localised hole. 85% of its orbital is on one O, with 7% on another O nearby. The first O's 2 bonds to Al, of 1.72 to 1.81 Å, lengthen by 0.10 Å.", "At a charge of +4 it or the atoms near it can rearrange, but the best such structure that was found didn't come out stable: one O atom nearby moves 2.4 Å, into the empty site, and then has 1 O at 1.19 Å, while one other O atom moves 1.3 Å towards the site.", "These energies put the crystal 56 meV per atom above its competing phases of other formulas, so it is taken as level with them, which narrows the chemical potentials' range or fixes them.", "At a charge of −1 the defect can capture an electron from the conduction-band bottom, which frees 3.98 eV. The atoms then move, by 2.0 amu^½ Å in mass-weighted distance, and give 1.42 eV to phonons, so the emission peaks at 2.56 eV. Of that relaxation, 0.46 eV is the correction for the cell's size, mostly for the ions' polarisation beyond it. The motion and its forces are only those within the cell. By the forces that set off that motion, the phonons' mean energy is 73 meV, and so the Huang–Rhys factor is 19. That makes the band 0.76 eV wide at half its height in the cold, and 0.80 eV at 300 K. The two states' parabolas cross 1.2 eV up, which is the classical barrier to capture without light. Any error in HSE06's gap passes into these energies. Stiff modes rule the phonons' mean energy, so the Huang–Rhys factor is a lower bound. The electron is taken from its band's edge, though by this method it first traps itself in this crystal, by 0.59 eV, which would lower the zero-phonon line by as much. In our tests in GaN, this method's emission peaks were 0.15 to 0.9 eV too low.", "At a charge of +2 and 0 at least one starting structure didn't settle, or rearranged the whole cell, and is left out. At a charge of 0 or above, the vacancy's holes can bond the anions around it in many ways. So further starting structures brought those anions together, or moved one towards the empty site. The most promising new structures, if any, were also relaxed in r²SCAN, and count where it finds them clearly lower. A still lower one isn't ruled out.", "Where this defect's charge is +4, +2 or +1, an atom has left its site, or a carrier lies some way off, so the defect has no clear centre. The size correction's point charge is then put at whichever of several places, among the defect's parts, makes the correction largest. One point charge describes so extended a defect only roughly, so those energies and their levels are less sure.", "These further numbers aren't settled. A state at a charge of +3 isn't counted, since this method can't put a further, loosely held hole on the same footing as the trapped first one. If it is counted, then by r²SCAN's own states, at +4, +3, +2, +1, 0, −1 and −2, without the trapped one, (+3/+1) lies 0.27 eV above the valence-band top, the metastable (0/−1) lies 0.43 eV above the valence-band top and (+1/−1) lies 0.70 eV above the valence-band top.", "By this method a hole also traps itself in the perfect crystal, by 1.09 eV, so no more than the rest of its depth binds it to the defect. Whether a charge more positive than 0 is stable isn't known, since that turns on an energy that this method can't give.", "These numbers aren't settled, and are only for information. The charges that came out stable are +2, +1, −1 and −2.", "O₂ is taken as no richer than at 1000 K and 1 bar, and all else is at 0 K. With the Fermi level less than 3.12 eV below the conduction-band bottom its energy is below zero, so it would form until it had pushed the Fermi level back. No growth is in equilibrium with so unstable a crystal. Its own atoms' chemical potentials are on average 0.06 eV higher than those that are used, and one element's may be many times that, which would shift the formation energies, but not the levels.", "Only the nearest neighbours are listed, so longer bonds may be left out. HSE06 often makes so wide a gap too narrow, by a few tenths of an eV or, in the widest, by over 2 eV, so levels may lie further from one edge or both than is given, and one just inside the true gap may be missed. The edges' error also passes into the formation energies of charged states, and of those with a shallow or localised carrier.", "Any figure here that rests on the energy at a charge of +4 may be only rough. The size correction takes the defect for one point charge, which fits at least one of its states there poorly.", "At one or more charges, the potentials at the distant atoms, on which the correction for the supercell's size is aligned, disagree among themselves. So that correction is unusually uncertain there, and the values that it's likeliest to spoil aren't given.", "The remaining notes are on the crystal's structure and ground state.", "Another structure of this formula, one from the Materials Project in space group C2, lies 36 meV per atom below the crystal."]}, "run_times": {"this_property": ["Our DFT code, r²SCAN single point (20 atoms, 45 k-points): 17 s on 4 vCPUs (Intel Xeon).", "Our DFT code, HSE06 single point with band energies (20 atoms, 30 k-points, bands at 1 k-point): 30 s on 16 vCPUs (AMD EPYC).", "Our DFT code, r²SCAN single point with band energies (20 atoms, 90 k-points, bands at 4 k-points): 17 s on 4 vCPUs (Intel Xeon).", "Our DFT code, r²SCAN DFPT Γ-point phonons, permittivity and Born charges with their ground state (20 atoms, 45 k-points, further k-points of its own for the field's response): 30 s on 16 vCPUs (AMD EPYC).", "pydefect, finite-size charge corrections, 48 runs: 2 to 6 s each on 4 vCPUs, summing to 2.2 min.", "Its runs, timed or not, include those on the perfect crystal, and any on an element, but not those behind its hull of competing phases."]}}